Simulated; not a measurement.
{"formula": "CrFeCoGa", "space_group": "F-43m", "property": "surface energy and work function", "of": {"face": "(1 1 1)", "terminations": ["half a plane of Fe, with Cr at 0.83 Å beneath it as cut", "half a plane of Fe, with Ga at 0.83 Å beneath it as cut"]}, "method": {"name": "r²SCAN on a slab", "program": "dft", "known_error": "In our r²SCAN tests on four faces of Fe and Ni, work functions were 0.25 to 1.0 eV too low, and Fe's mean surface energy matched measurement; other magnets' are untested."}, "notes": ["The slab was started in the crystal's magnetic order, and no other was tried at the face.", "The surface stress is rough: in our test on one face of a metal, it went from 0.8 to 1.9 N/m with the mesh and the thickness.", "The moments are sizes, for each element's outermost atoms, however deep those lie. Each is within a sphere whose radius is about 0.4 of its atom's shortest bond, so a change in that bond at the face changes the value by that alone.", "The cut leaves half of one plane on each side, and a face that ends in a whole plane can have very different values.", "The cut breaks 20.8 Cr–Ga (2.89 Å), 20.8 Fe–Co (2.89 Å), 13.9 Cr–Fe (2.50 Å), 13.9 Fe–Ga (2.50 Å), 6.9 Co–Ga (2.50 Å) and 6.9 Cr–Co (2.50 Å) bonds per nm², for the two new faces together.", "The slab's two sides differ, so its energy and stress are their means, and any pair of numbers is in the order of the terminations.", "The slab is bare and stoichiometric. A learned potential (PET-OMat) chose its cut and starting positions, from which r²SCAN relaxed it, with its middle held. A reconstruction may have been missed, and no other thickness was tried.", "The remaining notes are on the crystal's structure and ground state.", "r²SCAN puts the magnetic metals Cr, Fe and Co too low in energy beside many of their compounds, so one that has been made can seem unstable, most of all where that element is among its competing phases.", "r²SCAN can give a metal moments that are too large, or that the real one lacks, and can choose the wrong order."], "structure": {"cell": {"a": 5.773}, "sites": [["Cr", "4a", 0, 0, 0], ["Fe", "4c", 0.25, 0.25, 0.25], ["Co", "4d", 0.75, 0.75, 0.75], ["Ga", "4b", 0.5, 0.5, 0.5]], "relaxed_in": "r²SCAN", "starting_structure": "a calculated one from the Materials Cloud three-dimensional crystals database, as copied in the data set Massive Atomic Diversity", "slab": {"atoms": 32, "thickness_A": 13.3, "surface_cell": {"a": 4.08, "b": 7.07, "gamma": 90.0}}}, "values": {"mean_surface_energy_J_per_m2": 2.48, "work_function_eV": [4.02, 4.0], "mean_tensile_surface_stress_averaged_over_directions_N_per_m": 1.3, "outer_atoms_move_out_from_slab_middle_A": [{"Fe": -0.15}, {"Fe": -0.26}], "moment_within_spheres_of_topmost_atoms_μB": [{"Fe": 2.96, "Cr": {"least": 3.05, "greatest": 3.36}, "Co": {"least": 1.21, "greatest": 1.64}}, {"Fe": 2.81, "Cr": 2.29, "Co": 1.3}], "their_moment_within_spheres_in_the_crystal_μB": [{"Fe": 1.97, "Cr": 2.43, "Co": 1.45}, {"Fe": 1.97, "Cr": 2.43, "Co": 1.45}]}, "ground_state": {"method": "r²SCAN", "program": "dft", "energy_above_hull_meV_per_atom": 184, "magnetic_order": "ferrimagnetic"}, "notes_on_the_results": {"notes": ["Another cut of this face gives 2.64 J/m², as the mean of its two sides."]}, "run_times": {"this_property": ["The learned potential PET-OMat, first guess at the structure, which DFT may not use (4 atoms): 7 s on 4 vCPUs (AMD EPYC).", "The learned potential PET-OMat, screening and relaxations of candidate slabs, 3 runs (at most 96 atoms): from 24 s (1 face) to 86 s (7 faces) on 16 vCPUs, summing to 2.3 min.", "r²SCAN relaxation in a fixed cell, 5 runs (spin-polarised, cell with vacuum): from 38 s (16 atoms, 81 k-points, 5 steps) to 3.7 min (32 atoms, 54 k-points, 7 steps) on 16 vCPUs (AMD EPYC), summing to 10 min.", "r²SCAN single point, 7 runs (spin-polarised): from 29 s (16 atoms, 196 k-points, cell with vacuum) to 3.9 min (32 atoms, 112 k-points, cell with vacuum) on 16 vCPUs (AMD EPYC), summing to 14 min.", "r²SCAN single point, 3 runs (4 atoms, spin-polarised): from 1.7 min (3,920 k-points) to 3.4 min (4,480 k-points) on 4 vCPUs (AMD EPYC), summing to 7.0 min.", "Together these used 7.7 vCPU-hours.", "These runs were for 5 cuts of its faces together."]}}